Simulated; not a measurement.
{"series": "Binding of C₆H₄N₃⁻, to give M(III) with 1 × benzotriazole, at a net charge of +2", "what_changes": "the element M", "about": "These values are gathered from the members' own records, and the series may have further members that aren't given here. A pair of members is compared in the methods that have both. The methods disagree on it if two put it in opposite orders, each by more than any stated margin, and it's otherwise too close to tell if one is within that margin. Signs are counted likewise. A percentage is null where the mean size is within the margin. Agreement between methods doesn't show that they're right.", "quantities": [{"quantity": "log₁₀ K of binding, with 12 outer waters", "methods_and_checks": ["Single points in def2-TZVPD and SMD water, with any CCSD(T) in a local approximation (DLPNO) and near its basis limit, on B3LYP-D4's structures and vibrations of the lowest forms that a learned potential proposed, at 25 °C. Any CCSD(T) has ωB97M-V's outer waters. All methods share their arrangements, which scatter by about 6 kJ/mol a solute, so small differences between members may be chance. Against 553 binding constants that were measured, or follow from measured constants, ωB97M-V's values with 12 outer waters were 2.5 powers of ten off on average (50% of their mean size), with a mean error of +1.8. The other methods' average misses were: PBE0-D3(BJ) 3.3, r²SCAN-D4 2.9, CCSD(T) 2.5 (on 131). Between like-charged cases that differ only in the ion or the ligand, the 2741 changes were off by 67% of their measured mean size, and 92% of the 1754 of a power of ten or more had the right sign. Within one oxidation state, the 2708 changes were off by 67% of their measured mean size, and 92% of the 1736 of a power of ten or more had the right sign. The check of ωB97M-V, whose marks were 2 powers of ten, 50% and 85%, was missed."], "members": [{"member": "Cr", "note": "[Cr(H₂O)₆]³⁺ + C₆H₄N₃⁻ ⇌ [Cr(C₆H₅N₃)(OH)(H₂O)₄]²⁺ + H₂O.", "ωB97M-V": 6.4, "PBE0-D3(BJ)": 5.6, "r²SCAN-D4": 5.4}, {"member": "Fe", "note": "[Fe(H₂O)₆]³⁺ + C₆H₄N₃⁻ ⇌ [Fe(C₆H₅N₃)(OH)(H₂O)₄]²⁺ + H₂O. Its record lists a doubt.", "ωB97M-V": 6.9, "PBE0-D3(BJ)": 6.3, "r²SCAN-D4": 6.1}, {"member": "Co", "note": "[Co(H₂O)₆]³⁺ + C₆H₄N₃⁻ ⇌ [Co(C₆H₅N₃)(OH)(H₂O)₄]²⁺ + H₂O.", "ωB97M-V": 10.4, "PBE0-D3(BJ)": 9.9, "r²SCAN-D4": 10.5}, {"member": "Ga", "note": "[Ga(H₂O)₆]³⁺ + C₆H₄N₃⁻ ⇌ [Ga(C₆H₅N₃)(OH)(H₂O)₄]²⁺ + H₂O.", "ωB97M-V": 6.0, "PBE0-D3(BJ)": 5.3, "r²SCAN-D4": 5.0}, {"member": "Ru", "note": "[Ru(H₂O)₆]³⁺ + C₆H₄N₃⁻ ⇌ [Ru(C₆H₅N₃)(OH)(H₂O)₄]²⁺ + H₂O. Its record lists a doubt.", "ωB97M-V": 14.3, "PBE0-D3(BJ)": 14.2, "r²SCAN-D4": 15.9}, {"member": "Rh", "note": "[Rh(H₂O)₆]³⁺ + C₆H₄N₃⁻ ⇌ [Rh(C₆H₅N₃)(OH)(H₂O)₄]²⁺ + H₂O.", "ωB97M-V": 13.4, "PBE0-D3(BJ)": 13.6, "r²SCAN-D4": 14.4}, {"member": "In", "note": "[In(H₂O)₆]³⁺ + C₆H₄N₃⁻ ⇌ [In(C₆H₄N₃)(H₂O)₅]²⁺ + H₂O.", "ωB97M-V": 5.2, "PBE0-D3(BJ)": 3.5, "r²SCAN-D4": 4.0}, {"member": "Ir", "note": "[Ir(H₂O)₆]³⁺ + C₆H₄N₃⁻ ⇌ [Ir(C₆H₅N₃)(OH)(H₂O)₄]²⁺ + H₂O.", "ωB97M-V": 14.2, "PBE0-D3(BJ)": 15.4, "r²SCAN-D4": 16.0}, {"member": "Au", "note": "[Au(H₂O)₄]³⁺ + C₆H₄N₃⁻ ⇌ [Au(C₆H₅N₃)(OH)(H₂O)₂]²⁺ + H₂O.", "ωB97M-V": 19.7, "PBE0-D3(BJ)": 18.6, "r²SCAN-D4": 16.9, "CCSD(T)": 22.3}, {"member": "Bi", "note": "[Bi(H₂O)₈]³⁺ + C₆H₄N₃⁻ ⇌ [Bi(C₆H₅N₃)(OH)(H₂O)₆]²⁺ + H₂O.", "ωB97M-V": 6.0, "PBE0-D3(BJ)": 5.0, "r²SCAN-D4": 4.5}], "agreement": {"margin": 0.5, "all methods": {"on_each_member's_sign": {"agree": 10, "disagree": 0}, "on_each_pair's_order": {"agree": 39, "disagree": 0, "too_close_to_tell": 6}}, "PBE0-D3(BJ) against ωB97M-V": {"on_each_member's_sign": {"agree": 10, "disagree": 0}, "on_each_pair's_order": {"agree": 40, "disagree": 0, "too_close_to_tell": 5}, "mean_difference": -0.51, "mean_absolute_difference_as_percent_of_the_mean_size": 7.7, "mean_absolute_difference_in_changes_between_members_as_percent_of_their_mean_size": 16.0}, "r²SCAN-D4 against ωB97M-V": {"on_each_member's_sign": {"agree": 10, "disagree": 0}, "on_each_pair's_order": {"agree": 39, "disagree": 0, "too_close_to_tell": 6}, "mean_difference": -0.38, "mean_absolute_difference_as_percent_of_the_mean_size": 12.5, "mean_absolute_difference_in_changes_between_members_as_percent_of_their_mean_size": 30.5}}}, {"quantity": "log₁₀ K of binding, with no outer waters", "methods_and_checks": ["Single points in def2-TZVPD and SMD water, with any CCSD(T) in a local approximation (DLPNO) and near its basis limit, on B3LYP-D4's structures and vibrations of the lowest forms that a learned potential proposed, at 25 °C. Each species' form was chosen by ωB97M-V, allowing for outer waters, and so needn't be its lowest without them, or in another method. Against 553 binding constants that were measured, or follow from measured constants, ωB97M-V's values with no outer waters were 9.3 powers of ten off on average (185% of their mean size), with a mean error of +9.3. The other methods' average misses were: PBE0-D3(BJ) 10.0, r²SCAN-D4 10.1, LC-ωPBE-D3(BJ) 10.4, CCSD(T) 9.1 (on 188). Between like-charged cases that differ only in the ion or the ligand, the 2741 changes were off by 121% of their measured mean size, and 93% of the 1754 of a power of ten or more had the right sign. Within one oxidation state, the 2708 changes were off by 120% of their measured mean size, and 93% of the 1736 of a power of ten or more had the right sign. The check of ωB97M-V, whose marks were 2 powers of ten, 50% and 85%, was missed."], "members": [{"member": "Cr", "note": "[Cr(H₂O)₆]³⁺ + C₆H₄N₃⁻ ⇌ [Cr(C₆H₅N₃)(OH)(H₂O)₄]²⁺ + H₂O.", "ωB97M-V": 17.3, "PBE0-D3(BJ)": 18.6, "r²SCAN-D4": 18.7, "LC-ωPBE-D3(BJ)": 19.7}, {"member": "Fe", "note": "[Fe(H₂O)₆]³⁺ + C₆H₄N₃⁻ ⇌ [Fe(C₆H₅N₃)(OH)(H₂O)₄]²⁺ + H₂O. Its record lists a doubt.", "ωB97M-V": 19.5, "PBE0-D3(BJ)": 20.9, "r²SCAN-D4": 21.5, "LC-ωPBE-D3(BJ)": 22.4}, {"member": "Co", "note": "[Co(H₂O)₆]³⁺ + C₆H₄N₃⁻ ⇌ [Co(C₆H₅N₃)(OH)(H₂O)₄]²⁺ + H₂O.", "ωB97M-V": 21.2, "PBE0-D3(BJ)": 22.6, "r²SCAN-D4": 23.0, "LC-ωPBE-D3(BJ)": 24.4}, {"member": "Ga", "note": "[Ga(H₂O)₆]³⁺ + C₆H₄N₃⁻ ⇌ [Ga(C₆H₅N₃)(OH)(H₂O)₄]²⁺ + H₂O.", "ωB97M-V": 16.0, "PBE0-D3(BJ)": 16.8, "r²SCAN-D4": 16.3, "LC-ωPBE-D3(BJ)": 17.9}, {"member": "Ru", "note": "[Ru(H₂O)₆]³⁺ + C₆H₄N₃⁻ ⇌ [Ru(C₆H₅N₃)(OH)(H₂O)₄]²⁺ + H₂O. Its record lists a doubt.", "ωB97M-V": 25.4, "PBE0-D3(BJ)": 28.1, "r²SCAN-D4": 29.5, "LC-ωPBE-D3(BJ)": 27.5}, {"member": "Rh", "note": "[Rh(H₂O)₆]³⁺ + C₆H₄N₃⁻ ⇌ [Rh(C₆H₅N₃)(OH)(H₂O)₄]²⁺ + H₂O.", "ωB97M-V": 23.2, "PBE0-D3(BJ)": 25.2, "r²SCAN-D4": 25.8, "LC-ωPBE-D3(BJ)": 25.7}, {"member": "In", "note": "[In(H₂O)₆]³⁺ + C₆H₄N₃⁻ ⇌ [In(C₆H₄N₃)(H₂O)₆]²⁺.", "ωB97M-V": 9.4, "PBE0-D3(BJ)": 9.6, "r²SCAN-D4": 10.0, "LC-ωPBE-D3(BJ)": 9.3}, {"member": "Ir", "note": "[Ir(H₂O)₆]³⁺ + C₆H₄N₃⁻ ⇌ [Ir(C₆H₅N₃)(OH)(H₂O)₄]²⁺ + H₂O.", "ωB97M-V": 23.9, "PBE0-D3(BJ)": 26.5, "r²SCAN-D4": 27.3, "LC-ωPBE-D3(BJ)": 26.2}, {"member": "Au", "note": "[Au(H₂O)₄]³⁺ + C₆H₄N₃⁻ ⇌ [Au(C₆H₅N₃)(OH)(H₂O)₂]²⁺ + H₂O.", "ωB97M-V": 42.3, "PBE0-D3(BJ)": 44.8, "r²SCAN-D4": 44.2, "LC-ωPBE-D3(BJ)": 45.0, "CCSD(T)": 44.9}, {"member": "Bi", "note": "[Bi(H₂O)₈]³⁺ + C₆H₄N₃⁻ ⇌ [Bi(C₆H₅N₃)(OH)(H₂O)₆]²⁺ + H₂O.", "ωB97M-V": 8.9, "PBE0-D3(BJ)": 10.1, "r²SCAN-D4": 9.1, "LC-ωPBE-D3(BJ)": 10.8}], "agreement": {"margin": 0.5, "all methods": {"on_each_member's_sign": {"agree": 10, "disagree": 0}, "on_each_pair's_order": {"agree": 43, "disagree": 1, "too_close_to_tell": 1}}, "PBE0-D3(BJ) against ωB97M-V": {"on_each_member's_sign": {"agree": 10, "disagree": 0}, "on_each_pair's_order": {"agree": 44, "disagree": 0, "too_close_to_tell": 1}, "mean_difference": 1.61, "mean_absolute_difference_as_percent_of_the_mean_size": 7.8, "mean_absolute_difference_in_changes_between_members_as_percent_of_their_mean_size": 9.3}, "r²SCAN-D4 against ωB97M-V": {"on_each_member's_sign": {"agree": 10, "disagree": 0}, "on_each_pair's_order": {"agree": 44, "disagree": 0, "too_close_to_tell": 1}, "mean_difference": 1.83, "mean_absolute_difference_as_percent_of_the_mean_size": 8.8, "mean_absolute_difference_in_changes_between_members_as_percent_of_their_mean_size": 14.6}, "LC-ωPBE-D3(BJ) against ωB97M-V": {"on_each_member's_sign": {"agree": 10, "disagree": 0}, "on_each_pair's_order": {"agree": 43, "disagree": 0, "too_close_to_tell": 2}, "mean_difference": 2.18, "mean_absolute_difference_as_percent_of_the_mean_size": 10.6, "mean_absolute_difference_in_changes_between_members_as_percent_of_their_mean_size": 8.9}}}, {"quantity": "the product's shortest bond from the centre to that ligand, in Å", "methods_and_checks": ["B3LYP-D4 in C-PCM water, with no outer waters. Each species' form was chosen by ωB97M-V, allowing for outer waters, and so needn't be its lowest without them, or in another method."], "members": [{"member": "Cr", "note": "In [Cr(C₆H₅N₃)(OH)(H₂O)₄]²⁺.", "B3LYP-D4": 2.047}, {"member": "Fe", "note": "In [Fe(C₆H₅N₃)(OH)(H₂O)₄]²⁺.", "B3LYP-D4": 2.112}, {"member": "Co", "note": "In [Co(C₆H₅N₃)(OH)(H₂O)₄]²⁺.", "B3LYP-D4": 1.912}, {"member": "Ga", "note": "In [Ga(C₆H₅N₃)(OH)(H₂O)₄]²⁺.", "B3LYP-D4": 2.043}, {"member": "Ru", "note": "In [Ru(C₆H₅N₃)(OH)(H₂O)₄]²⁺.", "B3LYP-D4": 2.027}, {"member": "Rh", "note": "In [Rh(C₆H₅N₃)(OH)(H₂O)₄]²⁺.", "B3LYP-D4": 1.997}, {"member": "In", "note": "In [In(C₆H₄N₃)(H₂O)₆]²⁺.", "B3LYP-D4": 2.149}, {"member": "Ir", "note": "In [Ir(C₆H₅N₃)(OH)(H₂O)₄]²⁺.", "B3LYP-D4": 2.004}, {"member": "Au", "note": "In [Au(C₆H₅N₃)(OH)(H₂O)₂]²⁺.", "B3LYP-D4": 1.986}, {"member": "Bi", "note": "In [Bi(C₆H₅N₃)(OH)(H₂O)₆]²⁺.", "B3LYP-D4": 2.822}]}]}